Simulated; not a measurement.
{"formula": "Sc2(CO3)3", "space_group": "I2_13", "property": "band gap", "method": {"name": "HSE06, without phonons or spin–orbit coupling, but for the values that name the coupling", "program": "dft"}, "notes": ["HSE06's band edges were sought on its k-mesh, at points where the ground state's bands lie at or near their edges, and where its own levels pointed to a narrower gap. So a place that symmetry doesn't fix is usually taken from those bands, and is only rough.", "Coordinates of k are in the reciprocal axes of the conventional cell."], "values": {"band_gap_eV": 6.58, "gap_type": "indirect, but nearly direct", "valence_top_at": "H", "conduction_bottom_at": "near k = (0.55, 0, 0)", "least_direct_gap_eV": 6.59, "least_direct_gap_at": "near k = (0.62, 0, 0)", "band_gap_with_spin_orbit_eV": 6.58}, "structure": {"cell": {"a": 8.806}, "sites": [["Sc", "8a", 0.0421, 0.0421, 0.0421], ["C", "12b", 0.3556, 0, 0.25], ["O", "12b", 0.498, 0, 0.25], ["O", "24c", 0.0173, 0.1249, 0.2824]], "relaxed_in": "r²SCAN", "starting_structure": "a guess, made by putting other elements into another crystal's structure, and relaxing or resizing it with learned potentials"}, "ground_state": {"method": "r²SCAN", "program": "dft", "energy_above_hull_meV_per_atom": 0, "band_gap_eV": 5.17, "magnetic_order": "none"}, "notes_on_the_results": {"notes": ["Spin–orbit coupling doesn't change the gap in r²SCAN on this structure, and so is taken not to change HSE06's."], "on_the_method": {"known_error": "In our tests on 19 crystals other than halides to which it gave over 6 eV, HSE06 missed the measured gap, mostly an edge of absorption, by 0.65 eV on average, and was usually too narrow."}}, "run_times": {"this_property": ["HSE06 single point with band energies (28 atoms, 3×3×3 k-mesh, bands at 6 k-points): 49 s on 16 vCPUs (AMD EPYC).", "r²SCAN+SOC single point with band energies (28 atoms, 3×3×3 k-mesh, with a search for the band edges over many further k-points): 37 s on 16 vCPUs (AMD EPYC).", "Together these used 23 vCPU-minutes.", "Of these, the runs added for a study of the band edges with spin–orbit coupling (methods run: r²SCAN+SOC) used 9.9 vCPU-minutes.", "A calculation may also rest on runs that weren't added for it."]}}